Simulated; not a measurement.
{"formula": "NaCu2ZrCl8", "space_group": "P-1", "property": "relaxed structure and formation energy", "method": {"name": "r²SCAN+U+rVV10 (U = 3 eV on Cu)", "program": "dft", "known_error": "On oxides, oxysalts and halides of mono- and divalent Cu in our tests, each left out of the fit of its elements' energies, it missed measured formation enthalpies by 0.02 eV per atom on average. Its competing phases and elements may have used any of our builds. Put on one zero, their energies agreed within 0.13 meV per atom in nine of ten, but about one magnetic run in fifty ended in another state."}, "notes": ["The hull is built from a list of measured and predicted phases of these elements, in the same method. Most of those were relaxed by a learned potential and then loosely by DFT, which in a few left the potential's cell as it was.", "The energies of the metals with a U, and of O₂, F₂ and Cl₂, each have a shift that is fitted to measured formation enthalpies.", "A label such as Cl1 counts that element's sites, in the structure's order.", "The formation energy is relative to bcc Na, Cu's fitted energy, ω-Zr (not its usual form) and Cl₂'s fitted energy.", "Our list of phases has no other structure of this formula, so none was compared.", "In our tests on five chlorides and bromides, the gap in r²SCAN with a U was up to 1.5 eV too narrow.", "r²SCAN+U+rVV10 can choose the wrong magnetic order, or give one to a crystal that really has none."], "caution": "Some of these results are doubtful; see the notes after them.", "values": {"formation_energy_eV_per_atom": -1.496, "energy_above_hull_meV_per_atom": 35, "band_gap_eV": 0.35, "gap_is_direct": false, "least_direct_gap_eV": 0.44, "density_g_per_cm3": 3.05, "volume_Å3_per_atom": 23.83, "magnetic_order": "ferromagnetic", "kind_of_order_is_decided_in_this_method": false, "net_moment_μB_per_formula_unit": 1.0, "dimensions_of_bonding": 3, "is_polar": false, "nearest_neighbours_Å": {"Cu–Cl": 2.23, "Zr–Cl": 2.43, "Na–Cl": 2.72}, "neighbours": {"Na": "6 Cl (2 at 2.72, 2 at 2.79 and 2 at 2.86 Å) [NaCl₆ octahedron, angles 76 to 104°]", "Cu": "4 Cl at 2.23 to 2.43 Å [CuCl₄, with angles of 98 to 137°]", "Zr": "6 Cl (2 at 2.43, 2 at 2.49 and 2 at 2.52 Å) [ZrCl₆ octahedron]", "Cl1": "1 Cu at 2.43 Å, 1 Zr at 2.52 Å (Cu–Cl–Zr 122°) and 1 Na at 2.86 Å", "Cl2": "1 Zr at 2.43 Å and 1 Na at 2.72 Å", "Cl3": "1 Cu at 2.27 Å and 1 Zr at 2.49 Å (Cu–Cl–Zr 112°)", "Cl4": "2 Cu at 2.23 and 2.28 Å (82° apart) and 1 Na at 2.79 Å"}, "shortest_distances_of_other_pairs_Å": {"Cu–Cu": 2.95, "Cu–Zr": 3.94, "Na–Zr": 3.96}, "lowest_mixture_of_other_formulas": [{"formula": "Cu2ZrCl6", "space_group": "P2_1/c", "share_of_atoms": 0.375, "formation_energy_eV_per_atom": -1.475, "structure_is_from": "our own calculations"}, {"formula": "Na2ZrCl6", "space_group": "Pnnm", "share_of_atoms": 0.375, "formation_energy_eV_per_atom": -2.106, "structure_is_from": "Alexandria"}, {"formula": "CuCl2", "space_group": "C2/m", "share_of_atoms": 0.25, "formation_energy_eV_per_atom": -0.754, "structure_is_from": "the Materials Project"}], "energy_above_that_mixture_meV_per_atom": 35}, "structure": {"cell": {"a": 6.152, "b": 6.391, "c": 7.92, "alpha": 108.72, "beta": 89.19, "gamma": 103.68}, "sites": [["Na", "1a", 0, 0, 0], ["Cu", "2i", 0.5377, 0.3486, 0.8229], ["Zr", "1b", 0, 0, 0.5], ["Cl", "2i", 0.0984, 0.741, 0.2109], ["Cl", "2i", 0.1107, 0.7788, 0.6674], ["Cl", "2i", 0.3875, 0.2467, 0.54], ["Cl", "2i", 0.4383, 0.27, 0.0716]], "relaxed_in": "r²SCAN+U+rVV10 (U = 3 eV on Cu)", "before_relaxation": {"source": "a calculated one from the Alexandria database", "space_group": "P-1", "cell": {"a": 6.674, "b": 6.706, "c": 7.925, "alpha": 105.69, "beta": 91.07, "gamma": 98.83}, "sites": [["Na", "1a", 0, 0, 0], ["Cu", "2i", 0.4662, 0.4133, 0.8116], ["Zr", "1b", 0, 0, 0.5], ["Cl", "2i", 0.1167, 0.7713, 0.2313], ["Cl", "2i", 0.118, 0.7869, 0.6776], ["Cl", "2i", 0.3518, 0.2311, 0.5439], ["Cl", "2i", 0.4075, 0.2644, 0.0356]]}}, "notes_on_the_results": {"notes": ["DFT reaches this structure both by itself and after a learned potential has taken the relaxation's first steps. No distortion of lower symmetry was looked for, except any that an order of spins or orbitals brings, so the crystal may be unstable against one.", "The crystal's relaxation moved far from the starting structure.", "Through its 6 Cl, Na shares edges with 2 Zr, and corners with 6 Cu. Through its 4 Cl, Cu shares an edge with 1 Cu, and corners with 3 Na and 2 Zr. Through its 6 Cl, Zr shares edges with 2 Na, and corners with 4 Cu.", "The crystal's strongest bonds, judged by their lengths, formed layers before its relaxation, and now form a three-dimensional network. A bond that joins them, Cu–Cl, has shortened from 3.20 to 2.43 Å.", "The magnetic order is undecided, since the lowest states are too close to rank with confidence.", "The gap depends on the order: in r²SCAN+U+rVV10 and on the same k-points, another state, with opposed spins and no net moment, has a gap that is 0.10 eV wider.", "Occupations of the d shells' natural orbitals, out of 1 for each spin, with U = 3 eV on Cu: Cu, majority 1.00 × 3, 0.99 × 2 and minority 1.00 × 2, 0.99 × 2, 0.68.", "The electrons with a U may settle in several states, and this is the lowest that a search found in this cell.", "The band gap is indirect, from the zone-boundary point k = (0.5, −0.5, 0.5) to the zone-boundary point k = (0, 0.5, 0). Both edges of the gap belong to the minority spin. The least direct gap within one spin lies at the zone-boundary point k = (0, 0.5, 0). Here k is in the reciprocal axes of the conventional cell."]}, "run_times": {"relaxation_and_ground_state": ["The learned potential PET-MAD, first guess at the structure, which DFT may not use (12 atoms): 21 s on 4 vCPUs (AMD EPYC).", "r²SCAN+U+rVV10 single point, 39 runs: from 6 s (12 atoms, 75 k-points, light settings) to 1.8 min (24 atoms, 72 k-points, spin-polarised) on 16 vCPUs, summing to 19 min.", "r²SCAN+U+rVV10 single point, 2 runs (12 atoms, 18 k-points, spin-polarised, light settings): 20 to 22 s each on 4 vCPUs (Intel Xeon).", "r²SCAN+U+rVV10 search for the lowest filling of the orbitals, 3 runs (12 atoms, 12 k-points, spin-polarised, light settings): 29 to 51 s each on 4 vCPUs (Intel Xeon), summing to 2.1 min.", "r²SCAN+U+rVV10 relaxation, 3 runs (12 atoms, spin-polarised): from 18 s (40 k-points, 2 steps) to 54 s (72 k-points, 6 steps) on 16 vCPUs (Intel Xeon), summing to 1.9 min.", "r²SCAN+U+rVV10 single point with band energies, 3 runs (12 atoms, 144 k-points, spin-polarised): from 27 s (bands at 45 k-points) to 61 s (bands at 262 k-points) on 16 vCPUs (Intel Xeon), summing to 2.4 min.", "Together these used 6.5 vCPU-hours."]}}